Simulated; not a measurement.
{"formula": "BaIn3Bi", "space_group": "I4mm", "property": "electric field gradients and quadrupole couplings", "method": {"name": "r²SCAN+rVV10", "program": "dft", "known_error": "In our tests on 74 crystals, 83 quadrupole couplings of various elements lay typically 10% from the measured ones, and within 25% four times in five, though small ones can be far off."}, "notes": ["The gradients are for atoms at rest. Vzz is the tensor's principal value of largest size. A coupling is the size of eQVzz/h, for the isotope's tabulated quadrupole moment Q (Stone, IAEA, INDC(NDS)-0833, 2021, and for Bi arXiv:2503.19488). A site's number counts its element's sites in the structure's order. The gradients are calculated with harder PAW data than usual, which can change the gradients at elements other than Bi by about a tenth.", "Spin–orbit coupling is left out, which can move the gradients at and beside In and Bi. In our tests it moved some heavy elements' by next to nothing, and Bi's in Bi₂Se₃ by over half.", "At Ba, In1 and In2, a coarser mesh of k-points may change the gradient by up to a quarter, or by 0.04 × 10²¹ V/m² where it is small."], "caution": "Some of these results are doubtful; see the notes after them.", "structure": {"cell": {"a": 4.884, "c": 13.572}, "sites": [["Ba", "2a", 0, 0, 0], ["In", "2a", 0, 0, 0.3706], ["In", "4b", 0, 0.5, 0.2519], ["Bi", "2a", 0, 0, 0.5971]], "relaxed_in": "r²SCAN+rVV10", "starting_structure": "a calculated one from the Alexandria database"}, "values": {"sites": {"Ba": {"Vzz_1e21_V_per_m2": 3.71, "asymmetry": 0.0, "isotope": "137Ba", "quadrupole_coupling_size_MHz": 21.2, "highest_NQR_line_MHz": 10.6}, "In1": {"Vzz_1e21_V_per_m2": 3.9, "asymmetry": 0.0, "isotope": "115In", "quadrupole_coupling_size_MHz": 72.9, "highest_NQR_line_MHz": 12.1}, "In2": {"Vzz_1e21_V_per_m2": -7.27, "asymmetry": 0.99, "isotope": "115In", "quadrupole_coupling_size_MHz": 136, "highest_NQR_line_MHz": 20.7}, "Bi": {"Vzz_1e21_V_per_m2": 49.6, "asymmetry": 0.0, "Vzz_axis": "along c (towards a neighbouring In)", "isotope": "209Bi", "quadrupole_coupling_size_MHz": 507, "highest_NQR_line_MHz": 84.4}}}, "ground_state": {"method": "r²SCAN+rVV10", "program": "dft", "energy_above_hull_meV_per_atom": 98, "magnetic_order": "none"}, "notes_on_the_results": {"notes": ["By Löwdin's projections, Bi's p orbital along the axis of Vzz holds 0.97 electrons, and the two across it 1.19 each on average. These counts move charge from anions to cations, so they compare only between sites with like neighbours, and to about 0.03 electron. In our tests such counts followed large changes of a gradient, but not always those of about 10%.", "Where the asymmetry is near 1, Vzz's sign and axis say little."]}, "run_times": {"this_property": ["r²SCAN+rVV10 single point with electric field gradients (5 atoms, 2,700 k-points, 800 eV cutoff): 50 s on 16 vCPUs (Intel Xeon).", "r²SCAN+rVV10 single point with electric field gradients (5 atoms, 1,200 k-points, 800 eV cutoff): 99 s on 4 vCPUs (AMD EPYC).", "r²SCAN+rVV10 single point (5 atoms, 576 k-points): 29 s on 4 vCPUs (Intel Xeon).", "Together these used 22 vCPU-minutes."]}}